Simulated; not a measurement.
{"formula": "NaIrAsO6", "space_group": "P-31c", "property": "band gap", "method": {"name": "HSE06, without phonons or spin–orbit coupling", "program": "dft", "known_error": "In our one test on a magnet of a 4d or 5d metal HSE06's gap was about 2 eV wider than the measured one, and in 44 magnetic insulators of 3d metals it missed by 0.7 eV on average."}, "notes": ["Whether the gap is direct is judged in the zone of the magnetic cell, which is twice as large as the crystal's primitive cell and folds its bands.", "Spin–orbit coupling, which is left out, may change this gap.", "The remaining notes are on the crystal's structure and ground state.", "The magnetic orders were compared without spin–orbit coupling, which is strong on Ir, and can change which is lowest.", "r²SCAN can choose the wrong magnetic order, or give one to a crystal that really has none."], "caution": "Some of these results are doubtful; see the notes after them.", "values": {"band_gap_eV": 1.64, "gap_type": "indirect, but nearly direct", "least_direct_gap_eV": 1.66, "band_gap_with_spin_orbit_eV": null}, "structure": {"cell": {"a": 5, "c": 10.188}, "sites": [["Na", "2b", 0, 0, 0], ["Ir", "2c", "1/3", "2/3", 0.25], ["As", "2d", "2/3", "1/3", 0.25], ["O", "12i", 0.0126, 0.377, 0.6492]], "relaxed_in": "r²SCAN", "starting_structure": "a calculated one from the Alexandria database"}, "ground_state": {"method": "r²SCAN", "program": "dft", "energy_above_hull_meV_per_atom": 56, "band_gap_eV": 0.46, "band_gap_with_spin_orbit_eV": 0.43, "magnetic_order": "antiferromagnetic"}, "notes_on_the_results": {"notes": ["HSE06 can hold up moments and open a false gap in a compound of a 4d or 5d metal that is really a metal, as many ruthenates and molybdates are.", "HSE06 with spin–orbit coupling isn't set up here for magnets. The change that the coupling makes in r²SCAN would leave a gap of 1.61 eV, but what it does to this partly filled shell there needn't hold in HSE06.", "The remaining notes are on the crystal's structure and ground state.", "A non-collinear magnetic order, of which none was calculated, is likely to be lower."]}, "run_times": {"this_property": ["HSE06 single point with band energies (36 atoms, 16 k-points, bands at 7 k-points, spin-polarised): 2.9 min on 16 vCPUs (Intel Xeon)."]}}